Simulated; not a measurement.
{"formula": "EuCoOSe", "space_group": "P6_3mc", "property": "Bader charges", "method": {"name": "r²SCAN, with Bader's analysis of the density", "program": "our DFT code", "known_error": "In our tests on over 100 crystals, our DFT code's and VASP's mean charges of an element differed by 0.01 e in the median, and by about 0.3 e at most, in perchlorates, where our DFT code's match a calculation with all the electrons."}, "notes": ["A Bader charge is not an oxidation state: in a salt it's usually smaller, and in an alloy it also counts how the atoms share the space.", "Our own script averages the atoms' charges, and gives any maximum of the density on a bond between two like atoms of a non-metal or metalloid to those atoms.", "Electrons between the atoms, as in an electride, count as an atom's unless the density has a maximum there.", "The remaining notes are on the crystal's structure and ground state.", "r²SCAN can make the volume of a compound of divalent Eu 5% too small.", "r²SCAN can give a metal moments that are too large, or that the real one lacks, and can choose the wrong order."], "caution": "The crystal's structure or ground state is in some doubt; see the notes after the results.", "values": {"mean_charges_e": {"Eu": 1.66, "Co": 0.79, "O": -1.34, "Se": -1.11}, "mean_basin_volumes_Å3": {"Eu": 18.4, "Co": 13.5, "O": 15.0, "Se": 27.9}}, "structure": {"cell": {"a": 3.963, "c": 11.01}, "sites": [["Eu", "2b", "1/3", "2/3", 0], ["Co", "2a", 0, 0, 0.2252], ["O", "2a", 0, 0, 0.0553], ["Se", "2b", "1/3", "2/3", 0.3013]], "relaxed_in": "r²SCAN", "starting_structure": "a calculated one from the Open Quantum Materials Database"}, "ground_state": {"method": "r²SCAN", "program": "our DFT code", "energy_above_hull_meV_per_atom": 0, "magnetic_order": "ferrimagnetic"}, "notes_on_the_results": {"notes": ["The remaining notes are on the crystal's structure and ground state.", "r²SCAN puts europium's filled 4f states too high, which often closes a gap, and then makes its magnetic order unreliable. In that functional the crystal's electrons nearly fill whole bands, so the real one may well be a semiconductor."]}, "run_times": {"this_property": ["Our DFT code, r²SCAN single point with Bader charges (8 atoms, 735 k-points, spin-polarised): 3.4 min on 4 vCPUs (Intel Xeon)."]}}